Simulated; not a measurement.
{"formula": "Cs2Zn2Si8O19", "space_group": "C2", "property": "orbital make-up of the electronic states", "method": {"name": "r²SCAN, with Löwdin's projections of the states", "program": "our DFT code", "known_error": "In our tests on 61 crystals, our DFT code and VASP agreed within 0.05 eV on a centre and 1 point on a share nine times in ten, but another choice of orbitals often changes a share by 10 to 60% of itself, and typically moves a centre by 0.1 eV, or by 0.3 for an early metal's d and 0.7 for a metal's p."}, "notes": ["Our DFT code projects the states on free atoms' orbitals, made orthogonal by Löwdin's method, and our own script averages over energy, so counts and shares are approximate.", "A shell's centre is the mean energy of the middle 80% of its filled states, over all its element's atoms, and its marks are the means around their 10% and 90% points. Its count includes its share of the bonds, so a formally empty shell has one too.", "What a shell has below the lowest energy that is counted, as in the 2s bands of N, O and F, is left out, so its count can be short.", "In our tests against measurement (in arXiv:1505.05245 and arXiv:2007.11150), r²SCAN put the d states of Zn and Cd 1.6 to 3.2 eV too high.", "Energies are from the valence-band top, and states are counted down to −12 eV, or −17 for Cs 5p and Zn 3d. A shell may have gaps between its marks, so its centre is a mean and needn't be a level. Weight in a distant band can pull a mark far out, and the centre too.", "The shares of the highest filled and the lowest empty state are means over any states that are degenerate with them. Those within 0.3 eV can differ, since a flatter band nearby can outweigh that state.", "The empty d shell of Cs isn't projected on, so the other atoms' shares take in part of that weight.", "These states are calculated without spin–orbit coupling, which would split Cs 5p.", "The remaining notes are on the crystal's structure and ground state.", "The gap in r²SCAN is typically 20 to 30% too narrow, by our tests."], "caution": "Some of these results are doubtful; see the notes after them.", "structure": {"cell": {"a": 13.953, "b": 5.199, "c": 12.591, "beta": 107.25}, "sites": [["Cs", "4c", 0.1345, 0, 0.1523], ["Zn", "4c", 0.2015, 0.0065, 0.9093], ["Si", "4c", 0.0036, 0.663, 0.3324], ["Si", "4c", 0.0742, 0.5078, 0.9225], ["Si", "4c", 0.1298, 0.169, 0.4306], ["Si", "4c", 0.1949, 0.9044, 0.6521], ["O", "2a", 0, 0.5737, 0], ["O", "4c", 0.0164, 0.6347, 0.8005], ["O", "4c", 0.0503, 0.3997, 0.3929], ["O", "4c", 0.0814, 0.9008, 0.3723], ["O", "4c", 0.0882, 0.2054, 0.9158], ["O", "4c", 0.0978, 0.7194, 0.637], ["O", "4c", 0.1623, 0.1407, 0.5638], ["O", "4c", 0.1809, 0.6599, 0.9705], ["O", "4c", 0.2255, 0.2264, 0.3875], ["O", "4c", 0.2411, 0.9991, 0.7767]], "relaxed_in": "r²SCAN", "starting_structure": "a guess, made by putting other elements into another crystal's structure, and relaxing or resizing it with learned potentials"}, "values": {"filled_shells": {"Cs 5p": {"electrons_per_atom": 5.9, "centre_eV": -5.72, "lower_mark_eV": -6.2, "upper_mark_eV": -3.7}, "Zn 3d": {"electrons_per_atom": 9.9, "centre_eV": -3.71, "lower_mark_eV": -4.9, "upper_mark_eV": -1.4}, "Si 3p": {"electrons_per_atom": 0.9, "centre_eV": -5.06, "lower_mark_eV": -7.6, "upper_mark_eV": -2.0}, "O 2p": {"electrons_per_atom": 5.2, "centre_eV": -3.05, "lower_mark_eV": -7.0, "upper_mark_eV": -0.6}}, "shares_within_0.3_eV_of_the_valence_band_top_percent": {"O 2p": 85, "Zn 3d": 11, "Si 3p": 1, "the rest": 3}, "shares_within_0.3_eV_of_the_conduction_band_bottom_percent": {"O 2p": 5, "Si 3p": 2, "the rest": 93}, "shares_of_the_highest_filled_state_percent": {"O 2p": 85, "Zn 3d": 11, "Si 3p": 1, "the rest": 3}, "shares_of_the_lowest_empty_state_percent": {"O 2p": 3, "Si 3p": 1, "the rest": 96}}, "ground_state": {"method": "r²SCAN", "program": "our DFT code", "energy_above_hull_meV_per_atom": 9, "magnetic_order": "none"}, "notes_on_the_results": {"notes": ["The highest energy at which Cs 5p holds most of the states is −5.71 eV, with no empty range between that and the next filled states.", "The rest of the states lies in shells that aren't named, such as most elements' outer s, or in no orbital, as between the atoms. At the conduction-band bottom it is so large that the named shells are a poor description. Most metals' empty p shells aren't projected on, so their neighbours' counts and shares take in part of that weight."]}, "run_times": {"this_property": ["Our DFT code, r²SCAN single point with density of states (31 atoms, 75 k-points, 720-point k-mesh for the density of states): 4.3 min on 16 vCPUs (Intel Xeon)."]}}